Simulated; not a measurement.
{"material": "amorphous In₆₂Si₂₃Ga₁₅ oxide", "family": "amorphous oxide semiconductors", "design": {"base": "In", "second": "Ga", "second_percent": 15, "third": "Si", "third_percent": 23, "fourth": null, "fourth_percent": 0}, "nominal_atomic_percent": {"Ga": 5.74, "In": 23.71, "O": 61.76, "Si": 8.8}, "method": "One cell of this glass, which learned potentials quenched from the melt and DFT then relaxed. One cell's values scatter about the glass's. Springs kept the hot anions from pairing. So fast a quench leaves more disorder than a real glass has, and the composition may really crystallise or unmix. VASP then calculated the cells in r²SCAN+rVV10 at one k-point, without spin. A cell counts as relaxed if no force is over 0.15 eV/Å. A learned potential proposes how the ions follow a strain or a field, and directions in which it slides are pinned. That can leave one cell's modulus a fifth too high. The moduli are Voigt's averages, an upper bound. Neighbours are counted within 1.32 times the cation's usual distance to its three nearest anions, and their means are over the cations. The mean bond length averages each kind of bond's median. The formation energy is from the elements' crystals and molecules, whose runs had their own cutoff and k-meshes, with no correction. The electrons' responses are plain r²SCAN's. The spectrum is of independent electrons on a finer mesh, with the empty bands raised by HSE06's shift. Tauc's line is fitted where α is 30,000 to 200,000 per cm, and no gap is given where it ends well below the cells' lowest transitions. The index is at 633 nm, from ε∞ in a finite field, with that spectrum's dispersion.", "check_against_measurements": {"summary": "Against measurements on dense films and bulk glasses of oxides and oxynitrides, this method's mean error, and its root-mean-square error in a change, were: density 1% low and 5% (45 cases); Young's modulus 18% low and 21% (29 cases); index 1% high and 3% (34 cases); dielectric constant κ 3% low and 37% (76 cases); Tauc gap 13% low and 23% (31 cases, and 1 with no value). Over amorphous materials of all sorts, they were 1% high and 2% for 50 bond lengths, and 1% high and 13% for 53 coordination numbers. No formation energy or thermal conductivity was compared.", "properties": {"density": {"bar": "met", "least_change_taken_as_resolved": "12%"}, "Young's modulus": {"bar": "missed, with an error in a change of 21% (23% among films), against a bar of 11% and 64% for predicting no change", "least_change_taken_as_resolved": "26%"}, "refractive index": {"bar": "missed, with an error in a change of 4.1% among films, against a bar of 3.5% and 19% for predicting no change", "least_change_taken_as_resolved": "7%"}, "dielectric constant κ": {"bar": "missed, with an error in a change of 37% (45% among films), against a bar of 15% and 90% for predicting no change", "least_change_taken_as_resolved": "57%"}, "mean bond length": {"bar": "missed, with an error in a change of 2.7% among films, against a bar of 2% and 22% for predicting no change", "least_change_taken_as_resolved": "4%"}, "mean coordination number": {"bar": "missed, with an error in a change of 13% (15% among films), against a bar of 10% and 69% for predicting no change", "least_change_taken_as_resolved": "17%"}}}, "atoms_in_the_cell": {"Ga": 6, "In": 24, "O": 63, "Si": 9}, "density_g_per_cm3": 5.666, "youngs_modulus_gpa": 105.927, "mean_coordination": 5.154, "mean_bond_length_angstrom": 2.035, "formation_energy_ev_per_atom": -2.12, "bulk_modulus_gpa": 104.184, "shear_modulus_gpa": 39.806, "failures": [], "structure_from_the_learned_potential": {"cubic_cell_side_angstrom": 10.934, "positions_angstrom": {"Ga": [[8.234, 4.997, 7.784], [6.173, 3.894, 5.404], [8.361, 7.128, 10.299], [5.947, 0.942, 9.521], [0.126, 3.311, 7.378], [5.733, 8.866, 10.929]], "In": [[2.175, 9.035, 8.895], [5.813, 7.865, 5.042], [2.627, 4.107, 5.741], [4.746, 1.644, 3.869], [0.13, 10.069, 0.658], [0.164, 6.192, 0.922], [9.434, 1.832, 9.067], [0.4, 7.189, 5.495], [9.088, 8.501, 2.9], [0.254, 6.575, 8.718], [4.795, 3.61, 8.229], [8.613, 8.261, 6.781], [0.092, 4.014, 3.794], [7.476, 2.504, 2.985], [6.386, 6.135, 1.94], [10.624, 0.633, 3.928], [7.293, 0.522, 6.356], [2.932, 9.672, 5.455], [3.33, 10.509, 0.695], [4.476, 3.086, 0.584], [3.571, 5.207, 2.849], [8.578, 9.948, 9.622], [10.323, 2.556, 0.937], [3.173, 6.735, 10.824]], "O": [[3.975, 8.693, 10.412], [6.619, 2.067, 5.104], [2.646, 7.004, 1.991], [0.766, 10.663, 5.642], [1.918, 5.043, 3.972], [7.986, 8.135, 8.801], [9.498, 6.309, 7.395], [4.028, 7.843, 6.283], [9.478, 2.243, 2.952], [5.222, 6.304, 3.631], [10.623, 4.404, 1.838], [0.968, 1.225, 1.371], [6.624, 4.197, 7.144], [9.919, 5.56, 4.756], [1.826, 9.507, 1.924], [3.287, 3.525, 9.731], [0.15, 7.512, 2.524], [2.78, 3.253, 1.874], [1.17, 7.642, 10.385], [9.726, 10.041, 7.675], [4.165, 5.197, 7.017], [0.818, 8.174, 7.475], [7.295, 4.463, 1.138], [1.151, 4.546, 8.375], [3.303, 0.807, 2.535], [9.299, 3.495, 7.795], [9.825, 6.014, 10.269], [6.107, 3.108, 9.951], [0.525, 2.831, 10.091], [6.931, 9.43, 6.203], [4.535, 1.1, 10.737], [4.445, 3.661, 4.718], [7.626, 0.904, 8.443], [6.986, 8.74, 3.238], [6.749, 7.389, 0.319], [9.995, 10.287, 2.508], [5.118, 1.321, 7.832], [1.718, 10.47, 10.268], [0.642, 3.473, 5.725], [9.343, 0.727, 5.669], [4.698, 9.467, 4.154], [4.532, 5.343, 0.91], [1.252, 2.077, 3.738], [9.723, 8.379, 4.994], [8.307, 6.508, 2.898], [9.712, 0.477, 10.608], [3.036, 2.537, 7.209], [1.732, 5.132, 10.879], [3.825, 0.701, 5.488], [1.876, 8.28, 4.312], [7.507, 5.268, 9.504], [1.954, 6.105, 6.366], [8.628, 2.945, 10.627], [7.542, 4.398, 4.232], [0.06, 1.402, 7.679], [3.123, 7.003, 8.644], [9.288, 8.635, 0.353], [5.097, 9.584, 1.591], [6.381, 0.416, 3.155], [5.579, 2.89, 2.372], [3.006, 10.526, 7.519], [6.586, 10.266, 10.18], [7.502, 6.642, 5.539]], "Si": [[1.688, 3.911, 9.821], [8.362, 5.833, 4.383], [2.077, 1.865, 2.357], [7.415, 4.013, 10.548], [3.656, 1.035, 7.083], [1.686, 8.107, 2.696], [10.523, 0.147, 6.703], [5.826, 9.849, 3.015], [3.33, 6.602, 7.1]]}}, "structure_relaxed_by_dft": {"cubic_cell_side_angstrom": 10.913, "positions_angstrom": {"Ga": [[8.232, 4.992, 7.754], [6.147, 3.904, 5.373], [8.329, 7.085, 10.265], [5.942, 0.964, 9.507], [0.166, 3.277, 7.394], [5.718, 8.851, 10.894]], "In": [[2.179, 9.036, 8.89], [5.787, 7.85, 5.05], [2.595, 4.102, 5.723], [4.736, 1.633, 3.87], [0.127, 10.012, 0.64], [0.138, 6.184, 0.917], [9.404, 1.813, 9.033], [0.395, 7.166, 5.47], [9.065, 8.488, 2.884], [0.281, 6.571, 8.691], [4.804, 3.61, 8.202], [8.592, 8.239, 6.763], [0.063, 3.991, 3.788], [7.47, 2.503, 2.962], [6.37, 6.124, 1.951], [10.619, 0.625, 3.908], [7.278, 0.518, 6.317], [2.915, 9.654, 5.465], [3.316, 10.499, 0.699], [4.473, 3.087, 0.587], [3.557, 5.19, 2.864], [8.551, 9.915, 9.603], [10.319, 2.547, 0.92], [3.173, 6.731, 10.817]], "O": [[3.954, 8.693, 10.365], [6.599, 2.068, 5.092], [2.67, 7.002, 1.996], [0.785, 10.632, 5.627], [1.877, 5.051, 3.957], [7.936, 8.113, 8.775], [9.501, 6.313, 7.372], [4.017, 7.848, 6.308], [9.47, 2.236, 2.951], [5.212, 6.279, 3.659], [10.602, 4.392, 1.825], [0.963, 1.218, 1.388], [6.618, 4.195, 7.119], [9.899, 5.554, 4.744], [1.821, 9.494, 1.923], [3.316, 3.556, 9.713], [0.154, 7.498, 2.526], [2.773, 3.252, 1.871], [1.145, 7.663, 10.384], [9.705, 9.994, 7.661], [4.169, 5.19, 6.994], [0.856, 8.178, 7.444], [7.292, 4.454, 1.144], [1.173, 4.555, 8.36], [3.302, 0.801, 2.54], [9.301, 3.492, 7.786], [9.807, 5.98, 10.22], [6.115, 3.084, 9.938], [0.561, 2.82, 10.063], [6.908, 9.407, 6.184], [4.516, 1.105, 10.72], [4.409, 3.66, 4.695], [7.603, 0.898, 8.408], [6.965, 8.705, 3.226], [6.713, 7.357, 0.311], [9.977, 10.265, 2.488], [5.094, 1.357, 7.821], [1.71, 10.485, 10.248], [0.613, 3.469, 5.718], [9.332, 0.701, 5.651], [4.68, 9.454, 4.151], [4.533, 5.33, 0.927], [1.269, 2.075, 3.755], [9.701, 8.373, 4.973], [8.298, 6.495, 2.877], [9.696, 0.462, 10.58], [2.984, 2.543, 7.203], [1.731, 5.142, 10.868], [3.806, 0.709, 5.486], [1.877, 8.263, 4.312], [7.476, 5.257, 9.479], [1.951, 6.095, 6.35], [8.632, 2.941, 10.6], [7.529, 4.387, 4.201], [0.068, 1.368, 7.671], [3.085, 6.95, 8.653], [9.254, 8.589, 0.361], [5.074, 9.554, 1.585], [6.38, 0.409, 3.138], [5.567, 2.877, 2.367], [3.01, 10.51, 7.525], [6.581, 10.268, 10.183], [7.484, 6.62, 5.53]], "Si": [[1.711, 3.921, 9.804], [8.345, 5.821, 4.366], [2.078, 1.864, 2.364], [7.411, 4.002, 10.531], [3.629, 1.05, 7.082], [1.691, 8.093, 2.697], [10.511, 0.119, 6.689], [5.809, 9.823, 3.006], [3.322, 6.588, 7.101]]}}, "run_times": ["melt and quench on the learned potential PET-MAD-S 1.6 (with VASP's single points, to correct its pressure), 6 runs (102 atoms): 3,356 to 8,648 s each on 16 vCPUs (AMD EPYC).", "r²SCAN+rVV10 relaxation in VASP, 6 runs (102 atoms): 1,155 to 9,254 s each on 16 vCPUs (AMD EPYC, Intel Xeon).", "r²SCAN response to a field in VASP, 4 runs (102 atoms): 1,081 to 2,998 s each on 16 vCPUs (AMD EPYC, Intel Xeon).", "r²SCAN+rVV10 force constants in VASP, 4 runs (102 atoms): 1,872 to 2,491 s each on 16 vCPUs (AMD EPYC).", "r²SCAN+rVV10 elastic constants in VASP, 6 runs (102 atoms): 2,265 to 4,379 s each on 16 vCPUs (AMD EPYC).", "HSE06 levels in VASP, 4 runs (102 atoms): 296 to 524 s each on 16 vCPUs (AMD EPYC).", "r²SCAN optical spectrum in VASP, 4 runs (102 atoms): 1,229 to 3,381 s each on 16 vCPUs (AMD EPYC)."]}